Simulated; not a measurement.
{"formula": "In8As7P", "space_group": "F-43m", "property": "surface energy and band edges", "of": {"face": "(3 1 1)", "terminations": ["4 As, with 4 In at 0.46 Å beneath it as cut", "4 In, with As3P at 0.45 Å beneath it as cut"]}, "method": {"name": "r²SCAN+rVV10 on a slab", "program": "dft"}, "notes": ["The cut breaks 9.0 In–As (2.62 to 2.64 Å) and 0.8 In–P (2.58 Å) bonds per nm², for the two new faces together.", "The slab's two sides differ, so its energy and stress are their means, and any pair of numbers is in the order of the terminations.", "The slab is bare and stoichiometric. A learned potential (PET-OMat) chose its cut."], "caution": "Some of these results are doubtful; see the notes after them.", "values": {"mean_surface_energy_J_per_m2": null, "ionisation_energy_eV": null, "electron_affinity_eV": null}, "structure": {"cell": {"a": 12.114}, "sites": [["In", "16e", 0.1251, 0.1251, 0.1251], ["In", "16e", 0.6228, 0.6228, 0.6228], ["As", "4a", 0, 0, 0], ["As", "24g", 0.5004, 0.25, 0.25], ["P", "4b", 0.5, 0.5, 0.5]], "relaxed_in": "r²SCAN+rVV10", "starting_structure": "an ordered model of a disordered alloy, made by putting other elements into a structure from the Materials Project or the Crystallography Open Database and relaxing it with the learned potential PET-OMat", "slab": {"atoms": 80, "thickness_A": 18.3, "surface_cell": {"a": 8.57, "b": 14.84, "gamma": 106.8}}}, "ground_state": {"method": "r²SCAN+rVV10", "program": "dft", "energy_above_hull_meV_per_atom": 2, "magnetic_order": "none"}, "notes_on_the_results": {"notes": ["As cut, the slab seems to have an electric field inside, from a polar cut or from charge that passes between its sides, and it wasn't relaxed. Another termination of this face needn't have one. Such a field tilts a slab's levels, and makes its energy depend on its thickness. So its figures are unreliable, and none is given as a value.", "The remaining notes are on the crystal's structure and ground state.", "In r²SCAN+rVV10, a gap as narrow as this crystal's is often half the real one, or less."], "on_the_method": {"known_error": "None applies, since it gives no value."}}, "run_times": {"this_property": ["The learned potential PET-OMat, first guess at the structure, which DFT may not use (16 atoms): 8 s on 4 vCPUs (AMD EPYC).", "The learned potential PET-OMat, screening and relaxations of candidate slabs, 4 runs (at most 128 atoms): from 46 s (1 face) to 2.9 min (7 faces) on 16 vCPUs, summing to 6.2 min.", "r²SCAN+rVV10 single point, 19 runs: from 23 s (32 atoms, 16 k-points, cell with vacuum) to 5.3 min (80 atoms, 28 k-points, cell with vacuum) on 16 vCPUs (AMD EPYC), summing to 34 min.", "r²SCAN+rVV10 single point, 5 runs: from 38 s (32 atoms, 4 k-points, cell with vacuum) to 64 s (16 atoms, 80 k-points) on 4 vCPUs (AMD EPYC), summing to 4.1 min.", "r²SCAN+rVV10 relaxation in a fixed cell, 4 runs (cell with vacuum): from 33 s (32 atoms, 9 k-points, 4 steps) to 1.8 min (80 atoms, 6 k-points, 5 steps) on 16 vCPUs (AMD EPYC), summing to 4.1 min.", "r²SCAN+rVV10 single point with band energies, 2 runs (cell with vacuum): 1.8 min (48 atoms, 16 k-points, bands at 16 k-points) and 4.2 min (80 atoms, 12 k-points, bands at 14 k-points) on 16 vCPUs (AMD EPYC).", "r²SCAN+rVV10 single point with band energies (16 atoms, 4×4×4 k-mesh, bands at 1 k-point): 16 s on 4 vCPUs (AMD EPYC).", "HSE06 single point (16 atoms, 4×4×4 k-mesh): 41 s on 16 vCPUs (AMD EPYC).", "HSE06 single point with band energies (16 atoms, 4×4×4 k-mesh, bands at 2 k-points): 91 s on 16 vCPUs (AMD EPYC).", "HSE06 single point, 2 runs (4 k-points, cell with vacuum): 14 min (32 atoms) and 46 min (48 atoms) on 16 vCPUs (AMD EPYC).", "Together these used 30 vCPU-hours.", "These runs were for 6 cuts of its faces together."]}}